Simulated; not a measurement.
{"formula": "Li2HfN2", "space_group": "P-3m1", "property": "effective masses", "method": {"name": "r²SCAN without spin–orbit coupling or phonons, as the bare bands' conductivity masses, averaged over each edge's carriers at 300 K", "program": "The DFT code and BoltzTraP2 26.3.1", "known_error": "In our tests against HSE06 with spin–orbit coupling, r²SCAN's mean masses were 8% off for the electrons of 12 semiconductors and 13% off for the holes of nine, which were mostly too light."}, "notes": ["A carrier's mass is the harmonic mean over directions.", "The distance to the next band is the least at one k-point, among the states within 0.1 eV of the edge.", "The remaining notes are on the crystal's structure and ground state.", "The gap in r²SCAN is typically 20 to 30% too narrow, by our tests."], "structure": {"cell": {"a": 3.244, "c": 5.423}, "sites": [["Li", "2d", "1/3", "2/3", 0.3835], ["Hf", "1a", 0, 0, 0], ["N", "2d", "1/3", "2/3", 0.7784]], "relaxed_in": "r²SCAN", "starting_structure": "a calculated one from the Materials Project"}, "values": {"electron_mass_mₑ": 0.74, "electron_masses_by_direction_mₑ": {"in the ab plane": 0.52, "along c": 4.2}, "electron_density_of_states_mass_mₑ": 2.8, "effective_density_of_conduction_states_at_300_K_per_cm3": 1.2e+20, "conduction_bottom_at": "L", "distance_to_the_next_conduction_band_eV": 2.62, "hole_mass_mₑ": 0.59, "hole_masses_by_direction_mₑ": {"in the ab plane": 0.42, "along c": 3.2}, "hole_density_of_states_mass_mₑ": 1.4, "effective_density_of_valence_states_at_300_K_per_cm3": 4.1e+19, "valence_top_at": "Γ", "distance_to_the_next_valence_band_eV": 0.0}, "ground_state": {"method": "r²SCAN", "program": "dft", "energy_above_hull_meV_per_atom": 0, "magnetic_order": "none"}, "notes_on_the_results": {"notes": ["Two bands meet at the valence top, to within 5 meV."]}, "run_times": {"this_property": ["r²SCAN single point with band energies, 5 runs (5 atoms, 240 k-points): from 4 s (bands at 147 k-points) to 6 s (bands at 320 k-points) on 4 vCPUs (AMD EPYC), summing to 27 s.", "BoltzTraP2, band interpolation and Boltzmann transport (5 atoms, 4 bands, 647 irreducible k-points): 16 s on 4 vCPUs (Intel Xeon).", "Together these used 2.9 vCPU-minutes."]}}